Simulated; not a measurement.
{"formula": "NaNO2", "space_group": "Imm2", "property": "the optical frequencies, with the atoms that move in each", "method": {"name": "lattice dynamics at Γ, starting from the crystal as relaxed in B3LYP", "program": "our DFT code", "run_in": "B3LYP", "as_run": ["Our DFT code calculated the vibrations at Γ by perturbation theory in B3LYP, for the relaxed crystal."], "in_general": "The harmonic frequencies at the zone centre of the primitive cell are calculated in the ground state's own method and magnetic order, for a metal or an insulator. They leave out the longitudinal shift, anharmonicity and the rest of the zone, so they can't show that a crystal is stable. Against 15 or more crystals' measurements, r²SCAN's and HSE06's highest frequency was typically 2 or 3% off, more if soft. Our DFT code gives the force constants, or VASP the forces on displaced atoms, from which our own scripts take them. The scripts impose the crystal's symmetry and the acoustic sum rule, and find the modes."}, "notes": ["Our DFT code calculated the vibrations at Γ by perturbation theory in B3LYP, for the relaxed crystal."], "structure": {"cell": {"a": 3.607, "b": 5.415, "c": 5.596}, "sites": [["Na", "2a", 0, 0, 0], ["N", "2a", 0, 0, 0.4631], ["O", "4d", 0, 0.1943, 0.5836]], "relaxed_in": "B3LYP", "starting_structure": "a measured one from the Crystallography Open Database"}, "values": {"lowest_optical_vibration_at_Γ_in_cm⁻¹": 123, "highest_vibration_at_Γ_without_the_longitudinal_shift_in_cm⁻¹": 1386}, "notes_on_the_results": {"notes": ["Optical vibrations at Γ in cm⁻¹, each with the element that has the largest share of its kinetic energy: 123 (100% O), 142 (65% Na), 164 (55% O), 176 (63% O), 192 (67% Na), 258 (59% N), 848 (82% O), 1273 (64% N), 1386 (52% N). In a polar crystal these are the transverse frequencies.", "Each element's frequency in cm⁻¹, if one of its atoms moved in every primitive cell, all in step, with the other atoms held, as a root mean square over sites and directions: Na 141, N 860 and O 603. That leaves out the forces between an atom and its own copies, the nearest 3.6 Å away, so an atom that moved alone could be far faster. The root mean square of all the frequencies at Γ, with the three acoustic ones as zero, is 609 cm⁻¹."]}, "run_times": {"this_calculation": ["Our DFT code, B3LYP DFPT Γ-point phonons with their ground state (4 atoms, 192 k-points): 2.2 min on 16 vCPUs (AMD EPYC)."]}}